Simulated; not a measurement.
{"formula": "NdGaO3", "space_group": "Pnma", "property": "sound speeds, the Debye temperature, and rough estimates of the thermal conductivity", "method": {"name": "Christoffel's equation for sound, starting from the crystal as relaxed in RPBE", "program": "dft", "run_in": "RPBE", "by_quantity": ["Debye temperature, longitudinal speed of sound, transverse speed of sound: RPBE, from the elastic constants"], "in_general": "The elastic constants, from strained cells in the ground state's own method, give the speeds and the Debye temperature. Cahill's model gives the conductivity of a glass, and Slack's formula a rough one for the crystal, with no scattering calculated and the anharmonicity guessed from Poisson's ratio. In our test on 51 measured crystals, with r²SCAN's elastic constants, Slack's was typically off by a factor of 2.6, either way. The ground state's own program gives the stresses. Our own scripts fit the elastic constants to them, and apply the published formulas.", "caveats": ["Our PAW files hold the 4f electrons of Nd in the core, as those of a trivalent ion, so its 4f moments and levels are left out unless a method treats that shell by name."]}, "values": {"longitudinal_sound_speed_of_a_polycrystal_in_km/s": 5.87, "shear_sound_speed_of_a_polycrystal_in_km/s": 3.18, "Debye_mean_of_the_sound_speeds_in_km/s": 3.53, "highest_sound_speed_in_any_direction_in_km/s": 6.15, "lowest_sound_speed_in_any_direction_in_km/s": 2.75, "acoustic_impedance_of_a_polycrystal_in_MRayl": 41.5, "Debye_temperature_from_the_elastic_constants_in_K": 455, "least_lattice_thermal_conductivity_at_300_K_by_Cahill's_model_in_W/(m_K)": 1.09, "lattice_thermal_conductivity_at_300_K_by_Slack's_formula_in_W/(m_K)": 5.4}, "structure": {"cell": {"a": 5.682, "b": 7.874, "c": 5.51}, "sites": [["Nd", "4c", 0.0544, 0.25, 0.486], ["Ga", "4a", 0, 0, 0], ["O", "4c", 0.4756, 0.25, 0.5894], ["O", "8d", 0.2052, 0.5476, 0.7075]], "relaxed_in": "RPBE", "starting_structure": "a measured one from the Crystallography Open Database"}, "notes_on_the_results": {"notes": ["Sound, from the elastic constants by the DFT code's RPBE: in a polycrystal 5.87 km/s lengthwise and 3.18 in shear, from a bulk modulus of 148 GPa, a shear modulus of 71.3 GPa and a density of 7.06 g/cm³. Its acoustic impedance is 41.5 MRayl.", "The three waves' speeds in km/s are 5.34, 3.77 and 2.93 along a; 5.69, 3.77 and 3.43 along b; 6.10, 3.43 and 2.93 along c. Over all directions they range from 2.75 to 6.15.", "Debye temperature: 455 K, from a mean speed of 3.53 km/s, which is over the single crystal's directions and weights the slowest waves most.", "Cahill's model gives 1.09 W/(m K) at 300 K for the conductivity that its lattice would have as a glass, which is roughly the least that it could have.", "Slack's formula gives 5.4 W/(m K) at 300 K, for 20 atoms in the primitive cell and a Grüneisen parameter of 1.73, which is only guessed from Poisson's ratio, 0.29. No scattering of phonons was calculated."]}, "run_times": {"this_calculation": ["RPBE relaxation in a fixed cell for the elastic constants, 6 runs (20 atoms, 72 k-points): from 13 s (5 steps) to 32 s (6 steps) on 16 vCPUs, summing to 2.1 min.", "RPBE relaxation in a fixed cell for the elastic constants (20 atoms, 72 k-points, 1 step): 15 s on 4 vCPUs (Intel Xeon).", "Together these used 34 vCPU-minutes."]}}